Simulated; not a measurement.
{"formula": "Cs2InPu3O12", "space_group": "C2/m", "property": "altermagnetism and spin splitting", "method": {"name": "r²SCAN+U (U = 1 eV on Pu)", "program": "dft", "known_error": "Its classing of a given order agreed with a second analysis for all 137 antiferromagnets in our tests, so it is as sure as the calculated order and structure."}, "notes": ["These values belong to the calculated collinear order, which may well not be the real one, and another order would have others.", "The values leave out spin–orbit coupling.", "The remaining notes are on the crystal's structure and ground state.", "The moments on plutonium are the spins alone, without the orbital moment, which opposes the spin and is usually as large or larger. The real moments on plutonium, and their order, may be quite different, or they may vanish.", "With spin–orbit coupling a gap in r²SCAN+U is usually too narrow, so it needn't be nearer the real one than the gap without.", "r²SCAN+U can choose the wrong magnetic order, or give one to a crystal that really has none.", "With a U, an order of the f orbitals can distort a crystal far more than it really does."], "caution": "The crystal's structure or ground state is in some doubt; see the notes after the results.", "structure": {"cell": {"a": 12.943, "b": 7.98, "c": 7.528, "beta": 122.17}, "sites": [["Cs", "4i", 0.3834, 0, 0.6429], ["In", "2a", 0, 0, 0], ["Pu", "2c", 0, 0, 0.5], ["Pu", "4e", 0.25, 0.25, 0], ["O", "4i", 0.0699, 0, 0.3359], ["O", "4i", 0.3107, 0, 0.0491], ["O", "8j", 0.1285, 0.194, 0.0662], ["O", "8j", 0.1324, 0.2059, 0.7039]], "relaxed_in": "r²SCAN+U (U = 1 eV on Pu)", "starting_structure": "a calculated one from the Alexandria database"}, "values": {"is_altermagnet": false, "largest_spin_moment_within_a_sphere_μB": 2.55}, "ground_state": {"method": "r²SCAN+U", "program": "dft", "energy_above_hull_meV_per_atom": 68, "magnetic_order": "antiferromagnetic"}, "notes_on_the_results": {"notes": ["In the calculated order, spins are parallel out to 3.99 Å, and opposed in all of the Pu1–Pu2 pairs at 6.45 Å and in all of the Pu2–Pu2 pairs at 6.47 Å. An element's sites are numbered as they come in the structure. The real crystal's pattern can be another.", "It isn't an altermagnet, since a translation takes one spin's atoms to the other's, which makes the two spins' bands the same at every k-point. None of the orders that were searched is one.", "The remaining notes are on the crystal's structure and ground state.", "The crystal's relaxation began in space group R-3m with 18 atoms in the primitive cell, and didn't keep that symmetry.", "The ground state's band edges weren't searched for again with spin–orbit coupling, so its gap with that may be too wide."]}}